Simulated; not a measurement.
{"formula": "Mn4Ga2CN", "space_group": "P-3m1", "property": "magnetocrystalline anisotropy and orbital moments", "method": {"name": "r²SCAN with spin–orbit coupling, in the projected form, by second variation, summed by tetrahedra", "program": "dft", "known_error": "On 20 ferromagnetic metals in our tests, given their measured structures and orders, it had the measured easy direction for 16 and the anisotropy constant within a factor of two for 10, but another order can reverse its sign. r²SCAN has no unique form for spins that can tilt. On 60 random magnets with small cells, in the DFT code but with smearing, older PAW data and coarser k-meshes, the spin–orbit part in its multicollinear form, which we trust less, differed from the projected form's by a median of 21%, and had the other sign for 6. In the projected form, second variation came within 10% of self-consistent runs for 56 of the 58 of those that had both."}, "notes": ["The anisotropy is for 0 K, and includes the dipolar energy. We haven't tested the orbital moments against measurements.", "The remaining notes are on the crystal's structure and ground state.", "r²SCAN can give a metal moments that are too large, or that the real one lacks, and can choose the wrong order.", "r²SCAN's large moments on Mn made several metals' volumes over 5% too large in our tests."], "values": {"anisotropy_constant_MJ_per_m3": -0.029, "anisotropy_energy_meV_per_magnetic_atom": -0.0042, "easy_plane_at_right_angles_to": "c", "direction_is_clear_of_the_k_point_error": true, "orbital_moments_μB": {"spins along c": {"Mn1": 0.021, "Mn2": 0.001}, "spins along a": {"Mn1": 0.016, "Mn2": 0.004}}}, "structure": {"cell": {"a": 2.954, "c": 12.454}, "sites": [["Mn", "2d", "1/3", "2/3", 0.0839], ["Mn", "2d", "1/3", "2/3", 0.4125], ["Ga", "2d", "1/3", "2/3", 0.7523], ["C", "1a", 0, 0, 0], ["N", "1b", 0, 0, 0.5]], "relaxed_in": "r²SCAN", "starting_structure": "a calculated one from the Open Quantum Materials Database"}, "ground_state": {"method": "r²SCAN", "program": "dft", "energy_above_hull_meV_per_atom": 41, "magnetic_order": "antiferromagnetic"}, "notes_on_the_results": {"notes": ["In the calculated order, spins are parallel out to 2.70 Å, and opposed in all of the Mn2–Mn2 pairs at 2.77 Å and in none of the Mn1–Mn1 pairs at 2.95 Å. An element's sites are numbered as they come in the structure. The real crystal's pattern can be another.", "Spin–orbit coupling is added to the collinear state by second variation. In r²SCAN the spin moments within atomic spheres are Mn1 ±2.49, Mn2 ±3.09, C ±0.29 μB.", "The spins lie in the plane at right angles to c. Along c they cost 0.0042 meV per magnetic atom more, so K = −0.0289 MJ/m³, to within about 0.0116 from the k-points and how they are summed.", "In meV per magnetic atom, the energy along a less that along c is made of +0.145 from spin–orbit coupling in second variation with smearing, +0.003 from removing the smearing and −0.153 from the dipolar fields between the atoms (without a sample's shape). Half the change in each element's spin–orbit energy is Mn +0.122, Ga +0.021, C +0.000, N +0.001. That splits what two elements cause together equally between them, and would add up to the first part if second order were exact.", "Orbital moments are means over a site's atoms, projected on orthogonalised (Löwdin) atomic orbitals, in second variation, and positive where parallel to the atom's spin.", "The dipolar part is summed over the spin density of the run without spin–orbit coupling. It leaves out each atom's field on itself, taking an atom to be all the points that lie nearest to it. With touching spheres as the atoms, it would be −0.149 meV per magnetic atom, in place of −0.153.", "In its projected form, r²SCAN sees the spin density only along the direction that is being tested, so a tilt of the spins away from that direction has no exchange field.", "The finest k-mesh has 2,704 points. The directions' energies are summed on it by tetrahedra, which have no smearing but converge more slowly with the k-mesh. The density, the spin and orbital moments and the elements' shares have a Gaussian smearing of 0.1 eV. The PAW data and the cutoff, of 561 eV, are the defaults of the DFT code."]}, "run_times": {"this_property": ["r²SCAN single point (16 atoms, 338 k-points, spin-polarised): 25 s on 4 vCPUs (Intel Xeon).", "NumPy and SciPy, dipolar sum over the spin density: 7 s on 4 vCPUs (Intel Xeon).", "r²SCAN single point with force-theorem magnetic anisotropy, continued from the converged state, 2 runs (16 atoms, 338 k-points, spin-polarised): 2.1 min and 7.0 min (2,704-point k-mesh for the non-self-consistent bands) on 4 vCPUs (Intel Xeon).", "Together these used 38 vCPU-minutes."]}}